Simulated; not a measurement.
{"formula": "Ni2Pd3Zn", "space_group": "Cmmm", "property": "electric field gradients and quadrupole couplings", "method": {"name": "r²SCAN", "program": "our DFT code", "known_error": "These runs use our DFT code's usual PAW data, as the ground state did."}, "notes": ["The gradients are for atoms at rest. Vzz is the tensor's principal value of largest size. A coupling is the size of eQVzz/h, for the isotope's tabulated quadrupole moment Q (Stone, IAEA, INDC(NDS)-0833, 2021). A site's number counts its element's sites in the structure's order.", "The gradients are those of the magnetic state, whose order, uneven filling of the orbitals or slight distortion can give a site a gradient or an asymmetry that the structure's symmetry forbids. Where it makes a site's atoms differ, the largest is given. An NQR line leaves out the hyperfine field of that order, which would split it.", "The remaining notes are on the crystal's structure and ground state.", "r²SCAN can give a metal moments that are too large, or that the real one lacks, and can choose the wrong order."], "caution": "Some of these results are doubtful; see the notes after them.", "values": {"sites": {"Ni1": {"Vzz_1e21_V_per_m2": -7.95, "asymmetry": 0.36, "isotope": "61Ni", "quadrupole_coupling_size_MHz": 31.1, "highest_NQR_line_MHz": 15.9}, "Ni2": {"Vzz_1e21_V_per_m2": -7.47, "asymmetry": 0.12, "isotope": "61Ni", "quadrupole_coupling_size_MHz": 29.2, "highest_NQR_line_MHz": 14.7}, "Ni3": {"Vzz_1e21_V_per_m2": -3.56, "asymmetry": 0.47, "isotope": "61Ni", "quadrupole_coupling_size_MHz": 13.9, "highest_NQR_line_MHz": 7.22}, "Pd1": {"Vzz_1e21_V_per_m2": 1.17, "asymmetry": 0.15, "isotope": "105Pd", "quadrupole_coupling_size_MHz": 18.7, "highest_NQR_line_MHz": 5.6}, "Pd2": {"Vzz_1e21_V_per_m2": 1.53, "asymmetry": 0.44, "isotope": "105Pd", "quadrupole_coupling_size_MHz": 24.5, "highest_NQR_line_MHz": 7.09}, "Zn": {"Vzz_1e21_V_per_m2": -0.31, "asymmetry": 0.77, "Vzz_axis": "along c", "isotope": "67Zn", "quadrupole_coupling_size_MHz": 0.924, "highest_NQR_line_MHz": 0.254}}}, "structure": {"cell": {"a": 4.226, "b": 12.67, "c": 5.972}, "sites": [["Ni", "2a", 0, 0, 0], ["Ni", "2d", 0, 0, 0.5], ["Ni", "4i", 0, 0.3326, 0], ["Pd", "4l", 0, 0.5, 0.2464], ["Pd", "8n", 0, 0.1668, 0.2483], ["Zn", "4j", 0, 0.3366, 0.5]], "relaxed_in": "r²SCAN", "starting_structure": "a calculated one from the Alexandria database"}, "ground_state": {"method": "r²SCAN", "program": "our DFT code", "energy_above_hull_meV_per_atom": 76, "magnetic_order": "ferromagnetic"}, "notes_on_the_results": {"notes": ["At Zn, a coarser mesh of k-points changes the gradient by 13%.", "The gradient at Pd1 and Pd2 is what is left of large parts that cancel. In our repeats of gradients over 0.3 × 10²¹ V/m² that passed our other checks, our DFT code's and VASP's sizes differed by over a quarter at 3 of 36 sites of Pd.", "The gradient at Ni1, Ni2 and Ni3 is less sure than the known error says. In our repeats of gradients over 0.3 × 10²¹ V/m² that passed our other checks, our DFT code's and VASP's sizes differed by over a quarter at 17 of 48 sites of Ni, against 4% of the sites of most other elements.", "At Ni1, Ni2, Ni3, Pd1 and Pd2, a coarser mesh of k-points may change the gradient by up to a quarter, or by 0.04 × 10²¹ V/m² where it is small."]}, "run_times": {"this_property": ["Our DFT code, r²SCAN single point with electric field gradients, 3 runs (12 atoms, 1,152 k-points, spin-polarised): 1.7 to 3.8 min each on 16 vCPUs (Intel Xeon), summing to 8.4 min.", "Our DFT code, r²SCAN single point with electric field gradients on a coarser k-mesh as a check, 3 runs (12 atoms, 540 k-points, spin-polarised): 3.0 to 9.4 min each on 4 vCPUs (Intel Xeon), summing to 16 min.", "Together these used 3.3 vCPU-hours."]}}